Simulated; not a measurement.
{"film": "amorphous Ga–Zn oxide (Ga:Zn = 1:5)", "defect": "one H in an oxygen vacancy", "method": "Plane-wave PAW DFT in VASP 6.6.1, with the potentials In_d, Ga_d_GW, Zn, O and H, at 450 eV, in a periodic amorphous cell of about 72 metal atoms, made self-consistent at the one k-point (¼, ¼, ¼). Each run begins with a rough one in PBEsol, which in a charged cell gives a BRMIX warning, as it starts from neutral atoms. Every run is a single point at a structure that r²SCAN relaxed in our DFT code, in a cell that a learned potential had quenched. A defect's structure is a minimum from a search about one site. It needn't be the lowest there, nor its charge the stable one. The cell has one defect for about 100 O, and a uniform background cancels any charge. Its O are matched to the perfect film's by the least movement, which also names any vacant site, and a distance from the defect is from the nearest of that site and its H. r²SCAN and LAK are meta-GGAs, and HSE06 is a screened hybrid. A quadrupole coupling, as NMR sees it, is C_Q = eQV_zz/h, where V_zz is the largest principal value in size of the electric field gradient at the nucleus, with the atoms at rest and no spin. η is that tensor's asymmetry, from 0 to 1, and near 1 the sign of C_Q means little. Q is 2.85783 for ²H, −25.58 for ¹⁷O, 772 for ¹¹⁵In, 107 for ⁷¹Ga and 122 for ⁶⁷Zn, in mb (Pyykkö, Mol. Phys. 116, 1328, 2018), the last good to 8%. The cores are frozen, so their polarisation is left out. The atoms described are any H, any hydroxyl's O, the nearest metal to any H on metal and, where electrons are trapped, the nearby metal or pair of metals whose spheres gain most s electrons in r²SCAN. Beside an H, those must also match the metals that hold the electrons in our DFT code. If that leaves no O or no metal, the most changed one is added, which is that within 4 Å whose 1s level the defect moves most, up or down. In, Ga and Zn count as bonded to O within 2.65, 2.35 and 2.5 Å, and to H within 2.45, 2.2 and 2.25, and H to O within 1.3.", "film's_making": "The film is modelled by 7 cubic, periodic and stoichiometric cells of 150 atoms, with no surface and no hydrogen of their own. A learned potential cooled each from a melt, at 30 K/ps from 1,900 to 700 K, at no pressure. Most compositions were cooled more slowly, but those like this one then tend to crystallise. 1 more of this film's cells was dropped for beginning to crystallise. r²SCAN relaxed the cells to zero pressure, though a cube keeps a shear stress of about 1 GPa, and aged them: it put a vacancy (neutral, and +2) or a proton at each O, or a hydride beside each metal atom, relaxed, undid that and relaxed again, and kept any form that was over 0.04 eV lower with no O–O or metal–metal bond. A wider search can still find lower ones. A sputtered or ALD film isn't made so, and its structure may differ.", "known_errors": "Against PySCF's r²SCAN with all electrons in 11 small molecules, the gradients at In, Ga and Zn were on average 10 to 12% too small with the usual potentials, and 2 to 4% with semicore ones, which free the next s and p shells. With either they were about 4% too small at O, and 3% too large at H. In four cells of amorphous InGaZnO₄, semicore potentials raised In's by 10%, Ga's by 9% and Zn's by 4%. No value here is corrected for that. In five defects' cells with the usual potentials, a cutoff of 600 eV or four k-points moved an element's in r²SCAN by under 1% on average. No larger cell was tried, and no second code has repeated a film.", "lab_check": "Against seven measured couplings of Zn, Ga and O in crystalline oxides and hydroxides, r²SCAN's median miss was 20%, which misses our bar of 15%, LAK's 20% and HSE06's 18%. r²SCAN's were 20 to 26% too small at three Ga, 43% at the one Zn, and up to 17% too large at three O. With semicore potentials, which we tried afterwards, its median miss was 18%. We found none at In or H, or in a film.", "series": "Quadrupole couplings: single H atoms in oxygen vacancies in amorphous Ga–Zn oxide (Ga:Zn = 1:5)", "cell": {"name": "cell 7, site 113", "atoms_with_no_defect": "Ga12 Zn60 O78", "side_Å": 12.29, "film's_density_g/cm³": 5.27}, "charge": "+1", "hydrogen_is": "H on metal", "metals_about_the_vacant_site_in_the_perfect_film": "Zn5", "atoms_within_4_Å_of_the_defect_or_described_below,_by_their_numbers_in_this_cell,_xyz_in_Å": "the vacant site: -0.40 0.09 0.56; H 149: 0.00 0.00 0.00; Zn 70: 0.41 1.21 -1.08; Zn 39: -0.63 -1.12 -1.19; Zn 54: 0.36 -1.96 1.54; Zn 27: -2.54 0.97 -0.17; O 86: -1.17 2.33 -0.62; O 105: -0.76 -2.58 0.08; Zn 24: -0.82 0.86 3.19; O 126: 2.25 1.58 -0.64; O 116: -2.29 -0.11 -1.69; O 107: -0.69 -1.06 3.19; Zn 49: 2.84 0.17 0.63; O 79: 0.80 -1.66 -2.39; O 113: 2.14 -1.25 1.82; Zn 12: -0.20 3.23 0.83; O 119: 0.15 2.44 2.61; O 94: 0.81 1.36 -2.98; Zn 46: 2.58 -2.12 -1.75; O 131: -3.94 1.36 0.93; O 93: 3.65 -1.17 -0.45", "about_this_form": ["A wider search in r²SCAN has since found a lower form at this site and charge.", "The perfect film here is a lower form of the cell, to which the search for this defect led."], "nuclei": [{"nucleus": "²H of atom 149", "is": "an H on metal", "neighbours_(and_how_many_O_each_metal_has)": "Zn at 1.67 Å (3 O), Zn at 1.75 Å (3 O); nearest O at 2.67 and 2.69 Å", "C_Q_MHz": {"r²SCAN": -0.036, "LAK": -0.037, "HSE06": -0.038}, "η": {"r²SCAN": 0.79, "LAK": 0.79, "HSE06": 0.75}}, {"nucleus": "¹⁷O of atom 86", "is": "the most changed O within 4 Å", "neighbours_(and_how_many_O_each_metal_has)": "Ga at 1.91 Å (4 O), Zn at 1.96 Å (4 O), Zn at 1.98 Å (3 O), Zn at 1.98 Å (3 O)", "from_the_defect_Å": 2.64, "in_the_perfect_film": "Ga at 1.87 Å (4 O), Zn at 1.95 Å (4 O), Zn at 1.97 Å (4 O), Zn at 2.06 Å (4 O)", "moved_from_there_Å": 0.09, "in_the_perfect_film_in_r²SCAN": {"C_Q_MHz": -2.97, "η": 0.3}, "C_Q_MHz": {"r²SCAN": -2.54, "LAK": -2.42, "HSE06": -2.64}, "η": {"r²SCAN": 0.91, "LAK": 0.94, "HSE06": 0.9}}, {"nucleus": "⁶⁷Zn of atom 70", "is": "the nearest metal to an H on metal", "neighbours": "O at 1.93, 1.95 and 1.98 Å; H at 1.67 Å; nearest metal Zn at 2.55 Å", "from_the_defect_Å": 1.67, "in_the_perfect_film": "O at 1.93, 1.97, 2.00 and 2.04 Å; nearest metal Zn at 2.65 Å", "moved_from_there_Å": 0.13, "in_the_perfect_film_in_r²SCAN": {"C_Q_MHz": 27.0, "η": 0.45}, "C_Q_MHz": {"r²SCAN": 20.1, "LAK": 20.6, "HSE06": 20.7}, "η": {"r²SCAN": 0.51, "LAK": 0.5, "HSE06": 0.54}}], "other_atoms_within_4_Å": {"columns": "the atom (and its neighbours), its distance from the defect in Å, C_Q in MHz in the perfect film in r²SCAN, the same here in r²SCAN, LAK and HSE06, and η here in r²SCAN", "rows": ["Zn 39 (3 O and 1 H, was 4 O) 1.75 30.0 17.0 17.0 17.1 0.17", "Zn 54 (4 O, was 5 O) 2.40 -14.5 -22.6 -23.1 -23.9 0.80", "Zn 27 (3 O, was 4 O) 2.43 -24.8 53.1 53.8 54.0 0.60", "O 105 (Zn4) 2.69 -2.97 -3.13 -3.00 -3.19 0.65", "Zn 24 (3 O, was 4 O) 2.77 36.6 51.4 52.2 52.2 0.14", "O 126 (Zn4) 2.83 2.80 2.66 2.52 2.76 0.14", "O 116 (Zn4) 2.85 -3.42 -2.81 -2.66 -2.89 0.96", "O 107 (GaZn3) 2.89 -4.15 -3.90 -3.79 -4.03 0.22", "Zn 49 (4 O) 2.92 35.8 35.2 35.8 35.4 0.24", "O 79 (Zn4) 3.01 -3.20 -3.10 -3.02 -3.13 0.28", "O 113 (Zn4) 3.08 -3.03 -3.18 -3.06 -3.28 0.82", "Zn 12 (4 O) 3.15 20.8 18.1 18.5 18.3 0.06", "O 119 (Zn4) 3.16 -0.86 -1.54 -1.45 -1.59 0.26", "O 94 (Zn4) 3.38 2.06 2.00 1.88 2.06 0.77", "Zn 46 (4 O) 3.77 -19.8 -19.2 -19.5 -20.2 0.76", "O 131 (Zn4) 3.78 3.08 3.23 3.06 3.34 0.63", "O 93 (Zn4) 3.86 2.46 2.46 2.27 2.57 0.58"]}, "run_times": ["r²SCAN ground state, with core levels and field gradients, in VASP, 2 runs (150 atoms): 428 to 430 s each on 16 vCPUs (AMD EPYC).", "LAK ground state, with core levels and field gradients, in VASP (150 atoms): 384 s on 16 vCPUs (AMD EPYC).", "HSE06 ground state, with core levels and field gradients, in VASP (150 atoms): 2,842 s on 16 vCPUs (Intel Xeon)."]}